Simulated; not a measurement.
{"formula": "Ru2GeSb", "space_group": "Pmc2_1", "property": "relaxed structure and formation energy", "method": {"name": "r²SCAN", "program": "dft", "known_error": "On compounds other than oxides and halides in our tests, it missed measured formation enthalpies by 0.06 eV per atom and volumes by 1.6% on average. Its competing phases and elements may have used any of our builds. Put on one zero, their energies agreed within 0.13 meV per atom in nine of ten, but about one magnetic run in fifty ended in another state."}, "notes": ["A learned potential took the relaxation's first steps, and DFT finished it. No distortion of lower symmetry was looked for, except any that an order of spins or orbitals brings, so the crystal may be unstable against one.", "The values with spin–orbit coupling rest on a further run, with no atom moved. All the others leave it out.", "The hull is built from a list of measured and predicted phases of these elements, in the same method. Most of those were relaxed by a learned potential and then loosely by DFT, which in a few left the potential's cell as it was.", "In our tests the cohesive energies of 22 transition metals missed by 0.4 eV per atom on average, and a compound carries its elements' errors in proportion.", "The states at the Fermi level are averaged over about 0.1 eV.", "A label such as Ru1 counts that element's sites, in the structure's order.", "The formation energy is relative to hcp Ru, diamond Ge and rhombohedral Sb.", "Our list of phases has no other structure of this formula, so none was compared."], "structure": {"cell": {"a": 3.206, "b": 6.796, "c": 6.095}, "sites": [["Ru", "2a", 0, 0.0682, 0], ["Ru", "2b", 0.5, 0.4664, 0.0139], ["Ge", "2a", 0, 0.324, 0.7252], ["Sb", "2b", 0.5, 0.1889, 0.3207]], "relaxed_in": "r²SCAN", "before_relaxation": {"source": "a calculated one from the Open Quantum Materials Database", "space_group": "Pmc2_1", "cell": {"a": 3.229, "b": 6.814, "c": 6.126}, "sites": [["Ru", "2a", 0, 0.0645, 0], ["Ru", "2b", 0.5, 0.4633, 0.0086], ["Ge", "2a", 0, 0.3204, 0.7189], ["Sb", "2b", 0.5, 0.1913, 0.3175]]}}, "values": {"formation_energy_eV_per_atom": -0.157, "energy_above_hull_meV_per_atom": 86, "cohesive_energy_eV_per_atom": 4.91, "band_gap_eV": 0.0, "states_at_fermi_level_per_eV_per_atom": 0.29, "unenhanced_sommerfeld_coefficient_mJ_per_K2_per_mol_of_atoms": 0.68, "density_g_per_cm3": 9.92, "volume_Å3_per_atom": 16.6, "magnetic_order": "none", "formation_energy_with_spin_orbit_eV_per_atom": -0.153, "band_gap_with_spin_orbit_eV": 0.0, "states_at_fermi_level_with_spin_orbit_per_eV_per_atom": 0.29, "dimensions_of_bonding": 3, "is_polar": true, "nearest_neighbours_Å": {"Ru–Ge": 2.41, "Ru–Sb": 2.61}, "neighbours": {"Ru1": "2 Ge at 2.41 and 3.00 Å, 4 Sb (2 at 2.61 and 2 at 2.66 Å) and 6 Ru (2 at 3.15, 2 at 3.19 and 2 at 3.21 Å)", "Ru2": "4 Ge (2 at 2.50 and 2 at 2.57 Å), 2 Sb at 2.62 and 2.66 Å and 6 Ru (2 at 3.08, 2 at 3.15 and 2 at 3.21 Å)", "Ge": "6 Ru (5 at 2.41 to 2.57 and 1 at 3.00 Å) and 2 Sb at 3.08 Å", "Sb": "6 Ru (2 at 2.61, 1 at 2.62 and 3 at 2.66 Å), 2 Ge at 3.08 Å and 2 Sb at 3.21 Å"}, "shortest_distances_of_other_pairs_Å": {"Ge–Ge": 3.21}, "lowest_mixture_of_other_formulas": [{"formula": "Ru2Ge3", "space_group": "Pbcn", "share_of_atoms": 0.417, "formation_energy_eV_per_atom": -0.326, "structure_is_from": "the Materials Project"}, {"formula": "RuSb2", "space_group": "Pnnm", "share_of_atoms": 0.375, "formation_energy_eV_per_atom": -0.286, "structure_is_from": "the Materials Project"}, {"formula": "Ru", "share_of_atoms": 0.208}], "energy_above_that_mixture_meV_per_atom": 86}, "notes_on_the_results": {"notes": ["No lower state came from starting with parallel spins.", "Its electrons could fill whole bands, but these overlap the next by at least 1.31 eV."]}, "run_times": {"relaxation_and_ground_state": ["The learned potential PET-MAD, first guess at the structure, which DFT may not use (8 atoms): 11 s on 4 vCPUs (AMD EPYC).", "r²SCAN single point, 5 runs (8 atoms): from 8 s (270 k-points, light settings) to 20 s (660 k-points) on 4 vCPUs, summing to 71 s.", "r²SCAN relaxation (8 atoms, 300 k-points, 6 steps): 10 s on 16 vCPUs (Intel Xeon).", "r²SCAN single point with band energies (8 atoms, 360 k-points, bands at 300 k-points): 14 s on 16 vCPUs (AMD EPYC).", "r²SCAN single point with density of states (8 atoms, 180 k-points, 1,440-point k-mesh for the density of states): 11 s on 16 vCPUs (AMD EPYC).", "r²SCAN+SOC single point with density of states (8 atoms, 180 k-points, 1,440-point k-mesh for the density of states): 49 s on 16 vCPUs (AMD EPYC).", "Together these used 28 vCPU-minutes."]}}